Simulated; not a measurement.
{"material": "amorphous Sn₆₀Al₂₆In₁₄ oxide", "family": "amorphous oxide semiconductors", "design": {"base": "Sn", "second": "In", "second_percent": 14, "third": "Al", "third_percent": 26, "fourth": null, "fourth_percent": 0}, "nominal_atomic_percent": {"Al": 9.29, "In": 5.0, "O": 64.29, "Sn": 21.43}, "method": "One cell of this glass, which learned potentials quenched from the melt and DFT then relaxed. One cell's values scatter about the glass's. Springs kept the hot anions from pairing. So fast a quench leaves more disorder than a real glass has, and the composition may really crystallise or unmix. VASP then calculated the cells in r²SCAN+rVV10 at one k-point, without spin. A cell counts as relaxed if no force is over 0.15 eV/Å. A learned potential proposes how the ions follow a strain or a field, and directions in which it slides are pinned. That can leave one cell's modulus a fifth too high. The moduli are Voigt's averages, an upper bound. Neighbours are counted within 1.32 times the cation's usual distance to its three nearest anions, and their means are over the cations. The mean bond length averages each kind of bond's median. The formation energy is from the elements' crystals and molecules, whose runs had their own cutoff and k-meshes, with no correction. The electrons' responses are plain r²SCAN's. The spectrum is of independent electrons on a finer mesh, with the empty bands raised by HSE06's shift. Tauc's line is fitted where α is 30,000 to 200,000 per cm, and no gap is given where it ends well below the cells' lowest transitions. The index is at 633 nm, from ε∞ in a finite field, with that spectrum's dispersion.", "check_against_measurements": {"summary": "Against measurements on dense films and bulk glasses of oxides and oxynitrides, this method's mean error, and its root-mean-square error in a change, were: density 1% low and 5% (45 cases); Young's modulus 18% low and 21% (29 cases); index 1% high and 3% (34 cases); dielectric constant κ 3% low and 37% (76 cases); Tauc gap 13% low and 23% (31 cases, and 1 with no value). Over amorphous materials of all sorts, they were 1% high and 2% for 50 bond lengths, and 1% high and 13% for 53 coordination numbers. No formation energy or thermal conductivity was compared.", "properties": {"density": {"bar": "met", "least_change_taken_as_resolved": "12%"}, "Young's modulus": {"bar": "missed, with an error in a change of 21% (23% among films), against a bar of 11% and 64% for predicting no change", "least_change_taken_as_resolved": "26%"}, "refractive index": {"bar": "missed, with an error in a change of 4.1% among films, against a bar of 3.5% and 19% for predicting no change", "least_change_taken_as_resolved": "7%"}, "dielectric constant κ": {"bar": "missed, with an error in a change of 37% (45% among films), against a bar of 15% and 90% for predicting no change", "least_change_taken_as_resolved": "57%"}, "mean bond length": {"bar": "missed, with an error in a change of 2.7% among films, against a bar of 2% and 22% for predicting no change", "least_change_taken_as_resolved": "4%"}, "mean coordination number": {"bar": "missed, with an error in a change of 13% (15% among films), against a bar of 10% and 69% for predicting no change", "least_change_taken_as_resolved": "17%"}}}, "atoms_in_the_cell": {"Al": 9, "In": 5, "O": 63, "Sn": 21}, "density_g_per_cm3": 6.018, "youngs_modulus_gpa": 149.277, "mean_coordination": 5.629, "mean_bond_length_angstrom": 2.027, "formation_energy_ev_per_atom": -2.117, "bulk_modulus_gpa": 129.815, "shear_modulus_gpa": 57.048, "failures": [], "structure_from_the_learned_potential": {"cubic_cell_side_angstrom": 10.628, "positions_angstrom": {"Al": [[7.419, 8.142, 5.973], [5.712, 5.327, 1.628], [0.023, 1.678, 9.307], [5.718, 0.415, 0.854], [2.879, 4.828, 0.109], [0.95, 9.798, 0.206], [1.264, 7.109, 9.58], [0.764, 3.668, 2.473], [5.847, 9.304, 8.657]], "In": [[1.31, 9.206, 6.751], [3.279, 0.498, 9.244], [10.564, 7.848, 2.201], [9.591, 3.251, 6.302], [1.95, 1.66, 6.043]], "O": [[3.977, 8.223, 2.058], [8.76, 8.754, 6.998], [0.416, 8.044, 0.249], [8.897, 1.071, 2.508], [1.647, 7.687, 3.382], [2.672, 6.557, 0.033], [3.117, 4.033, 9.155], [6.431, 9.58, 1.813], [1.126, 1.955, 2.673], [10.22, 10.547, 9.947], [7.041, 4.103, 1.93], [9.985, 6.334, 3.522], [9.612, 2.841, 10.399], [4.327, 9.023, 4.35], [8.794, 8.812, 1.993], [4.627, 10.497, 7.913], [5.371, 5.278, 7.595], [5.455, 6.437, 5.394], [6.277, 1.519, 2.265], [1.555, 10.362, 4.724], [4.499, 5.646, 2.946], [5.174, 9.759, 10.314], [1.911, 3.8, 1.113], [2.628, 3.629, 6.186], [4.769, 7.771, 8.815], [7.211, 1.166, 10.589], [2.947, 6.133, 5.416], [7.26, 3.796, 9.827], [0.989, 9.964, 2.039], [2.34, 6.458, 8.003], [1.586, 1.204, 10.449], [8.202, 4.219, 4.696], [7.07, 10.604, 8.205], [6.984, 8.487, 4.326], [1.614, 0.427, 7.701], [3.269, 8.692, 6.572], [0.51, 2.939, 8.011], [6.892, 6.525, 2.653], [3.725, 2.968, 3.045], [0.271, 8.123, 8.371], [1.568, 4.621, 3.718], [9.225, 1.289, 8.145], [0.231, 7.732, 5.778], [8.772, 6.123, 0.91], [0.548, 5.394, 9.529], [0.077, 2.021, 5.141], [5.379, 3.62, 4.954], [5.388, 2.364, 8.342], [7.575, 8.561, 9.613], [4.628, 4.504, 0.454], [9.673, 3.795, 2.193], [2.508, 9.277, 10.094], [5.999, 8.641, 6.859], [6.328, 0.419, 4.779], [3.711, 0.411, 2.535], [9.307, 10.014, 4.454], [5.774, 6.816, 0.512], [0.132, 5.167, 6.42], [3.865, 1.12, 5.372], [4.305, 1.534, 0.213], [8.002, 6.482, 6.073], [8.631, 5.866, 8.509], [7.708, 3.362, 7.101]], "Sn": [[2.782, 1.895, 1.465], [5.116, 1.777, 3.888], [4.092, 8.031, 0.072], [3.582, 4.486, 4.424], [4.141, 6.949, 7.053], [7.462, 7.881, 0.865], [9.214, 4.829, 10.027], [8.456, 5.209, 2.957], [4.798, 10.08, 6.002], [9.687, 6.881, 7.217], [8.053, 2.431, 1.291], [5.237, 4.083, 9.206], [6.72, 4.826, 6.011], [7.311, 1.947, 8.617], [2.702, 9.416, 3.204], [8.858, 9.837, 8.675], [1.691, 4.547, 7.798], [7.669, 10.134, 3.318], [5.303, 7.46, 3.596], [10.607, 0.599, 3.626], [1.031, 6.28, 4.722]]}}, "structure_relaxed_by_dft": {"cubic_cell_side_angstrom": 10.601, "positions_angstrom": {"Al": [[7.39, 8.106, 5.948], [5.684, 5.306, 1.63], [0.032, 1.677, 9.289], [5.708, 0.409, 0.852], [2.859, 4.826, 0.109], [0.958, 9.798, 0.209], [1.257, 7.101, 9.55], [0.753, 3.66, 2.467], [5.855, 9.266, 8.633]], "In": [[1.299, 9.193, 6.738], [3.288, 0.525, 9.208], [10.532, 7.822, 2.188], [9.556, 3.218, 6.31], [1.947, 1.655, 6.017]], "O": [[3.966, 8.206, 2.052], [8.722, 8.717, 6.968], [0.429, 8.041, 0.246], [8.878, 1.071, 2.498], [1.65, 7.654, 3.362], [2.664, 6.551, 0.026], [3.101, 4.028, 9.129], [6.404, 9.547, 1.815], [1.125, 1.953, 2.666], [10.191, 10.531, 9.929], [7.012, 4.09, 1.93], [9.953, 6.317, 3.519], [9.593, 2.828, 10.375], [4.311, 8.999, 4.347], [8.773, 8.798, 1.978], [4.633, 10.467, 7.892], [5.351, 5.257, 7.58], [5.444, 6.422, 5.376], [6.271, 1.507, 2.261], [1.552, 10.335, 4.721], [4.471, 5.637, 2.94], [5.18, 9.733, 10.281], [1.897, 3.799, 1.112], [2.637, 3.619, 6.171], [4.764, 7.739, 8.797], [7.2, 1.15, 10.558], [2.938, 6.121, 5.414], [7.241, 3.776, 9.809], [0.981, 9.944, 2.042], [2.318, 6.464, 7.984], [1.581, 1.202, 10.429], [8.173, 4.181, 4.686], [7.071, 10.566, 8.156], [6.965, 8.47, 4.308], [1.61, 0.445, 7.694], [3.254, 8.681, 6.562], [0.504, 2.942, 7.998], [6.87, 6.501, 2.651], [3.726, 2.964, 3.031], [0.238, 8.117, 8.358], [1.557, 4.606, 3.713], [9.216, 1.29, 8.113], [0.23, 7.72, 5.762], [8.76, 6.119, 0.902], [0.542, 5.39, 9.507], [0.074, 2.026, 5.118], [5.367, 3.611, 4.944], [5.352, 2.337, 8.336], [7.56, 8.536, 9.58], [4.601, 4.49, 0.461], [9.637, 3.784, 2.187], [2.513, 9.278, 10.066], [5.975, 8.594, 6.842], [6.326, 0.42, 4.773], [3.699, 0.406, 2.525], [9.29, 9.981, 4.449], [5.755, 6.787, 0.509], [0.129, 5.149, 6.399], [3.859, 1.122, 5.351], [4.31, 1.538, 0.218], [7.984, 6.45, 6.036], [8.599, 5.802, 8.454], [7.659, 3.324, 7.077]], "Sn": [[2.78, 1.898, 1.464], [5.119, 1.781, 3.885], [4.081, 8.02, 0.07], [3.568, 4.476, 4.409], [4.133, 6.941, 7.034], [7.436, 7.861, 0.861], [9.2, 4.816, 10.003], [8.425, 5.191, 2.968], [4.794, 10.058, 5.987], [9.658, 6.854, 7.187], [8.033, 2.43, 1.284], [5.221, 4.065, 9.192], [6.697, 4.809, 5.999], [7.285, 1.926, 8.595], [2.692, 9.39, 3.199], [8.862, 9.799, 8.64], [1.688, 4.546, 7.763], [7.656, 10.111, 3.308], [5.29, 7.448, 3.58], [10.58, 0.598, 3.616], [1.026, 6.267, 4.711]]}}, "run_times": ["melt and quench on the learned potential PET-MAD-S 1.6 (with VASP's single points, to correct its pressure), 6 runs (98 atoms): 2,764 to 3,595 s each on 16 vCPUs (AMD EPYC, Intel Xeon).", "r²SCAN+rVV10 relaxation in VASP, 6 runs (98 atoms): 373 to 1,014 s each on 16 vCPUs (AMD EPYC, Intel Xeon).", "r²SCAN response to a field in VASP, 4 runs (98 atoms): 1,776 to 2,432 s each on 16 vCPUs (AMD EPYC, Intel Xeon).", "r²SCAN+rVV10 force constants in VASP, 4 runs (98 atoms): 606 to 1,171 s each on 16 vCPUs (AMD EPYC, Intel Xeon).", "r²SCAN+rVV10 elastic constants in VASP, 6 runs (98 atoms): 1,160 to 1,549 s each on 16 vCPUs (AMD EPYC, Intel Xeon).", "HSE06 levels in VASP, 4 runs (98 atoms): 238 to 327 s each on 16 vCPUs (AMD EPYC).", "r²SCAN optical spectrum in VASP, 4 runs (98 atoms): 1,167 to 2,328 s each on 16 vCPUs (AMD EPYC, Intel Xeon)."]}